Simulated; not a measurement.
{"formula": "BaCrSeO6", "space_group": "C2", "property": "surface energy and band edges", "of": {"face": "(1 1 -1)", "terminations": ["O, with O at 0.16 Å and Cr at 0.53 Å beneath it as cut", "2 O, with Se at 0.48 Å beneath it as cut"]}, "method": {"name": "r²SCAN on a slab, with HSE06 for the band edges that are marked so", "program": "dft"}, "notes": ["The cut breaks 5.7 Ba–O (2.66 to 2.72 Å), 2.8 Cr–O (1.94 Å) and 2.8 Se–O (1.86 Å) bonds per nm², for the two new faces together.", "The slab's two sides differ, so its energy and stress are their means, and any pair of numbers is in the order of the terminations.", "The slab is bare and stoichiometric. A learned potential (PET-OMat) chose its cut and starting positions, from which r²SCAN relaxed it, with its middle held.", "The remaining notes are on the crystal's structure and ground state.", "r²SCAN can choose the wrong magnetic order, or give one to a crystal that really has none."], "caution": "Some of these results are doubtful; see the notes after them.", "values": {"mean_surface_energy_J_per_m2": null, "ionisation_energy_eV": null, "electron_affinity_eV": null}, "structure": {"cell": {"a": 5.05, "b": 8.49, "c": 5.776, "beta": 91.51}, "sites": [["Ba", "2a", 0, 0, 0], ["Cr", "2b", 0, 0.6727, 0.5], ["Se", "2b", 0, 0.3296, 0.5], ["O", "4c", 0.1106, 0.4887, 0.68], ["O", "4c", 0.183, 0.1935, 0.6797], ["O", "4c", 0.2078, 0.8007, 0.6839]], "relaxed_in": "r²SCAN", "starting_structure": "a calculated one from the Alexandria database", "slab": {"atoms": 54, "thickness_A": 21.0, "surface_cell": {"a": 4.94, "b": 7.54, "gamma": 108.8}}}, "ground_state": {"method": "r²SCAN", "program": "dft", "energy_above_hull_meV_per_atom": 149, "magnetic_order": "antiferromagnetic"}, "notes_on_the_results": {"notes": ["The slab, or the cell that it's set against, may not have kept the crystal's state of spins and orbitals, since the slab has under a quarter of that cell's gap. So its figures are unreliable, and none is given as a value.", "The remaining notes are on the crystal's structure and ground state.", "Without a U, the gap in r²SCAN of a compound with moments on an open d shell can be several times too narrow."], "on_the_method": {"known_error": "None applies, since it gives no value."}}, "run_times": {"this_property": ["The learned potential PET-OMat, first guess at the structure, which DFT may not use (18 atoms): 10 s on 4 vCPUs (AMD EPYC).", "The learned potential PET-OMat, screening and relaxations of candidate slabs, 4 runs: from 59 s (at most 96 atoms, 1 face) to 6.4 min (at most 96 atoms, 12 faces) on 16 vCPUs, summing to 12 min.", "r²SCAN relaxation in a fixed cell, 10 runs (spin-polarised, cell with vacuum): from 2.0 min (36 atoms, 15 k-points, 8 steps) to 28 min (162 atoms, 6 k-points, 10 steps) on 16 vCPUs, summing to 82 min.", "r²SCAN single point, 21 runs (spin-polarised): from 24 s (54 atoms, 6 k-points, cell with vacuum) to 26 min (90 atoms, 48 k-points, cell with vacuum) on 16 vCPUs, summing to 1.8 h.", "r²SCAN single point with band energies, 4 runs (spin-polarised): from 24 s (18 atoms, 90 k-points, bands at 1 k-point) to 32 min (162 atoms, 8 k-points, bands at 17 k-points, cell with vacuum) on 16 vCPUs, summing to 61 min.", "r²SCAN single point with band energies (18 atoms, 32 k-points, bands at 1 k-point, spin-polarised): 41 s on 4 vCPUs (Intel Xeon).", "HSE06 single point with band energies (18 atoms, 32 k-points, bands at 2 k-points, spin-polarised): 97 s on 16 vCPUs (AMD EPYC).", "HSE06 single point, 4 runs (spin-polarised, cell with vacuum): from 7.8 min (54 atoms, 6 k-points) to 24 min (108 atoms, 3 k-points) on 16 vCPUs, summing to 62 min.", "Together these used 87 vCPU-hours.", "These runs were for 4 cuts of its faces together."]}}